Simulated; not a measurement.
{"step": "RhCp(CO)2* + O* → Rh(CO)2* + cyclo[CH(O)CHCHCHCH]*", "covered_by": "O*, 8 in the cell, or 5.1 a nm²", "abbreviations": {"Cp": "cyclopentadienyl, C5H5"}, "face": "Rh(111)", "about": "Part of a network of reactions for the thermal atomic layer deposition of Rh on itself. The slab was cut from the crystal at rev-vdW-DF2's lattice (a = 3.811 Å), and is 6.6 Å thick, with its lowest 50% of atoms held. In rev-vdW-DF2's tests of this slab with Cl, CO and an adatom, a finer k-mesh than the energies' moved an energy of adsorption by up to 0.01 eV (0.6%), a wider cell (where the site was the same) by 0.04 eV (2.1%), and more held layers by 0.06 eV (3.0%), where the percentages are of those energies' mean size. The clean slab has no moment in rev-vdW-DF2, but r²SCAN+rVV10 has a magnetic state that is 3 meV an atom lower, which isn't used.", "method": "Plane-wave PAW DFT in our DFT code. rev-vdW-DF2 made the structures and vibrations, from starts that learned potentials proposed, and r²SCAN+rVV10, optB88-vdW and RPBE are single points on those structures. optB88-vdW is close kin to rev-vdW-DF2, so their agreement shows little. RPBE has no dispersion, so it binds large fragments too weakly, to the slab and to each other. A star marks what is adsorbed. Energies are electronic, with no zero-point energy unless they say so. PET-MAD ran with D3 dispersion. The slab is Rh100, with its lowest 50 atoms held, in a cell of 1.57 nm² by 25 Å, with a dipole correction. Its k-mesh is 2×2 shifted for structures and 3×3 for energies, which are extrapolated from a Gaussian smearing of 0.2 eV. Each energy had a search for lower electronic states. rev-vdW-DF2's also tested for a magnet, and the other methods have spin only where it found one. In a bond or a structure the slab's atoms are marked (s) and the layer's (l), and z is from the slab's highest atom under the layer alone. Atoms count as bonded within 1.22 times the sum of their covalent radii plus 0.1 Å, and hollows of different stacking aren't told apart. Wavenumbers are with the slab held still, so by the reduced mass the stretch of a bond to one of its atoms is too low, by up to about half where that atom is much the lighter. The layer is held still too, so the stretch of a heavy atom's bond to one of its light atoms can be several times too low. The layer's copies are spectators, and whatever the equation names is added to them. Every structure has that same count, which stay whole on the slab but are arranged anew, and its energy is taken against the layer alone, as its own search arranged it, which needn't be the lowest way. What is added can squeeze the spectators into the rest of a small cell, which can cost more than on a wide face at this coverage. Only a metal atom that is added, bare or in a complex, may bond to spectators, and not if one of its ligands is their like. Any other bond to one counts as another species, and so as another step. Whether such a layer would form, or last at a process's temperature, isn't tested here. Each reactant and product is at its lowest found, in a cell of its own with the whole layer. But RhCp(CO)2* was sought by landing the free molecule, so a lower form may lie behind a barrier. A path may pass through such a form, and the values still count from the given one.", "the_layer_alone_in_rev-vdW-DF2": {"copies_by_their_bonds": {"O to 3 Rh": 8}}, "search": "The learned potential PET-MAD began 64 scans, and refined the lowest. DFT tried 2 of its lowest paths, and a lower one may exist. Moves between sites, of the spectators too, are taken to be faster than the step.", "known_errors": ["Against 15 barriers of small molecules on Ru, Rh, Ir and NiAl, derived from measurements (three are those of functionals that match molecular beams, one of them RPBE), the mean absolute error was 0.41 eV (46% of the mean size) in rev-vdW-DF2, 0.50 (55%) in r²SCAN+rVV10, 0.35 (39%) in optB88-vdW and 0.16 (18%) in RPBE. On average rev-vdW-DF2 put the 7 from the gas 0.56 eV (77%) too low, the 5 splittings on the surface 0.29 eV (31%) too low and the 3 recombinations 0.28 eV (22%) too high. In rev-vdW-DF2, 29 differences between them of over 0.2 eV (0.87 on average) were 58% off, and 86% had the right sign. So rev-vdW-DF2 missed our pass mark (0.2 eV and 25%, with differences under 50% off and 85% right in sign). RPBE met it. Trends between faces are barely tested. No measured case had a halogen, a precursor or a large ligand, or was on Mo or a silicide.", "In all 26 whole reactions that were checked against tabulated enthalpies (of metal halides, carbonyls and RuO₄), all four methods put the way from the gaseous precursor to the film too far uphill, by a mean 1.6 to 1.9 eV a molecule (47% to 57% of the mean size). Their spread doesn't show this error, and how it's shared among the steps is unknown.", "That check is of clean faces. Among spectators only two values were checked, water's binding among O on Ru and CO's barrier to burning among O on Rh (with 0.44 of a layer, against the measured 0.5), and the mean absolute error was 0.18 eV (20% of the mean size) in rev-vdW-DF2, 0.33 (37%) in r²SCAN+rVV10, 0.18 (21%) in optB88-vdW and 0.27 (30%) in RPBE. These are too few for a pass.", "A lower arrangement may exist. A fragment that is no step's reactant has seldom had such a start.", "Of 161 random states and tops on covered faces, a search twice as long from another seed found one lower by over 0.1 eV for 29 (18%), by 1.12 eV at most, and only a higher one for 25. It found one for 1 of the 2 that had none.", "In 14 random cases with no spin in the narrower cells, VASP's r²SCAN+rVV10 gave the saddles' heights over their two ends within 0.008 eV of this program's on average (1.0% of their mean size), and 0.04 eV at worst."], "outcome": "The top is a saddle that was converged on DFT's forces, with a negative curvature along its mode. DFT relaxations from its two sides gave the structures before and after it. Those could stop at 0.05 eV/Å, so either may be a shelf and no true minimum. It's the highest point of a path of several stages, not all of which DFT followed.", "top_above_the_reactants_eV": {"covered": {"rev-vdW-DF2": 2.32, "r²SCAN+rVV10": 2.45, "optB88-vdW": 2.25, "RPBE": 2.43, "range": "0.20 eV, 8% of their mean size (0.20 eV without RPBE)"}}, "rates": {"about": "By transition-state theory, at kT/h over the highest in free energy of the top and the two sides, with no tunnelling, diffusion or count of equivalent paths. Where two fragments meet, a constant is per site, and is to be multiplied by both coverages. The adsorbate's atoms vibrate harmonically on a rigid slab, with imaginary modes and those under 50 cm⁻¹ raised to that, which understates the entropy of what is loosely bound. They leave out the layer's own vibrations and the entropy of its arrangements. The products apart have no energy here, so no rise to them is counted.", "°C": [200, 300, 400], "forward": {"rev-vdW-DF2_zero_point_change_to_the_top_eV": -0.05, "rev-vdW-DF2_prefactor_over_the_top_at_300_°C_per_s": "1.6e+13", "log10_rate_constant_per_s": {"rev-vdW-DF2": [-11.1, -6.8, -3.8], "r²SCAN+rVV10": [-12.5, -7.9, -4.8], "optB88-vdW": [-10.3, -6.1, -3.2], "RPBE": [-12.3, -7.8, -4.7], "range": [2.2, 1.8, 1.6], "range_without_RPBE": [2.2, 1.8, 1.6]}}}, "in_rev-vdW-DF2": {"apart": {"RhCp(CO)2*": "Rh to 3 Rh; C to 1 Rh (×2)", "O*": "O to 3 Rh"}, "along_the_path": {"before": {"eV_against_the_top_on_the_structures_mesh": -0.76, "parting_Rh1–C8_Å": 2.22, "forming_C10–O16_Å": 1.45, "bonded": "Rh to 3 Rh; C to 1 Rh (×3); O to 2 Rh"}, "top": {"eV_against_the_top_on_the_structures_mesh": 0.0, "parting_Rh1–C8_Å": 2.63, "forming_C10–O16_Å": 1.44, "bonded": "Rh to 4 Rh; C to 1 Rh (×2); O to 2 Rh"}, "after": {"eV_against_the_top_on_the_structures_mesh": -0.13, "parting_Rh1–C8_Å": 3.31, "forming_C10–O16_Å": 1.45, "bonded": "Rh to 3 Rh; C to 1 Rh (×2); O to 2 Rh"}}, "at_the_top": {"bonds_to_the_slab_Å": {"Rh1–Rh(s)": [2.55, 2.59, 3.0, 3.15], "C2–Rh(s)": [2.1], "C4–Rh(s)": [2.17], "O16–Rh(s)": [2.07, 2.16]}, "own_bonds_Å": {"C2–C4": 1.49, "C4–C6": 1.46, "C6–C8": 1.38, "C2–C10": 1.54, "C8–C10": 1.53, "Rh1–C12": 1.88, "C12–O13": 1.15, "Rh1–C14": 1.9, "C14–O15": 1.15, "C10–O16": 1.44}, "bader_charge_e": -0.32, "bader_charges_e": {"Rh1": 0.34, "C2": -0.11, "C4": -0.1, "C6": -0.02, "C8": -0.09, "C10": 0.47, "C12": 0.96, "O13": -1.09, "C14": 0.98, "O15": -1.09, "O16": -0.9}, "work_function_eV": {"the_layer_alone": 6.08, "with_it": 5.42}, "wavenumbers_cm-1": "68i 34 42 64 74 77 86 108 137 160 209 280 301 336 340 369 392 427 433 452 468 569 587 675 735 785 797 852 888 906 924 947 996 1033 1064 1185 1221 1233 1261 1311 1446 1974 2017 2919 2969 3005 3104 3123", "to_the_nearest_spectators_Å": ["H3–O(l) 2.78", "H3–O(l) 2.91", "O15–O(l) 3.06"]}}, "notes": ["Some of the clean face's values are from a cell of another width.", "The clean face's top is no saddle."], "doubts": ["Some of these results are doubtful; see the notes after them."], "notes_on_the_results": {"doubts": ["On PET-MAD 7 of 64 starts of RhCp(CO)2* on the clean face broke up, so it may split as it lands. Its state is only the lowest that stayed whole.", "The new bond has already formed in the minimum before this top. DFT didn't follow the way there, so the barrier may be too low."]}, "run_times": ["a search for a fragment's layers with the learned potential PET-MAD (133 atoms): 1,316 s on 16 vCPUs (AMD EPYC).", "anneals by molecular dynamics, and relaxations with a learned potential, and not DFT (108 atoms): 112 s on one shared H100.", "relaxations with a learned potential, and not DFT (108 atoms): 1 s on one shared H100.", "rev-vdW-DF2 relaxation of a slab in our DFT code, 4 runs (108 atoms): 73 to 109 s each on 16 vCPUs (AMD EPYC).", "rev-vdW-DF2 single point on a slab in our DFT code, with a search for lower electronic states, 4 runs (108 to 124 atoms): 47 to 1,650 s each on 16 vCPUs (AMD EPYC).", "a search for a fragment's poses with the learned potential PET-MAD (115 atoms): 945 s on 16 vCPUs (AMD EPYC).", "a search for a step's saddles with the learned potential PET-MAD, 2 runs (116 to 124 atoms): 5,278 to 6,407 s each on 16 vCPUs (AMD EPYC).", "a search for a fragment's poses among spectators with the learned potential PET-MAD (123 atoms): 1,003 s on 16 vCPUs (AMD EPYC).", "rev-vdW-DF2 search for a saddle and its ends in our DFT code, with the learned potential PET-MAD choosing the steps (124 atoms): 3,461 s on 16 vCPUs (AMD EPYC).", "r²SCAN+rVV10 single point on a slab in our DFT code, with a search for lower electronic states, 2 runs (108 to 124 atoms): 278 to 530 s each on 16 vCPUs (AMD EPYC).", "optB88-vdW single point on a slab in our DFT code, with a search for lower electronic states, 2 runs (108 to 124 atoms): 90 to 166 s each on 16 vCPUs (AMD EPYC).", "RPBE single point on a slab in our DFT code, with a search for lower electronic states, 2 runs (108 to 124 atoms): 76 to 136 s each on 16 vCPUs (AMD EPYC).", "rev-vdW-DF2 force constants of an adsorbate by finite differences in our DFT code, 3 runs (124 atoms): 1,383 to 2,349 s each on 16 vCPUs (AMD EPYC)."]}